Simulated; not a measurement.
{"material": "amorphous Ge₂₅In₁₆Sb₁₁Se₄₈", "nominal_atomic_percent": {"Ge": 25.0, "In": 16.0, "Sb": 11.0, "Se": 48.0}, "how_its_cells_were_made": "A learned potential (a NEP) cooled 6 melts of about 100 atoms (starting temperature 1200 K) at 0.7 K/ps, under 0.3 GPa, and another, PET-MAD, annealed them. VASP, in r²SCAN+rVV10 without spin, then relaxed each glass's atoms and volume at 0 K. The melts were cooled under a load, which was chosen to bring six trial glasses near their measured densities. So fast a quench leaves more disorder than a real glass has, and the composition may really crystallise or unmix.", "cell": "Number 2 of 6. One cell's values scatter about the glass's.", "atoms_in_the_cell": {"Ge": 26, "In": 17, "Sb": 11, "Se": 50}, "structure": {"method": "A learned potential's quench, last relaxed in r²SCAN+rVV10 by our DFT code.", "cubic_cell_side_angstrom": 14.384, "positions_angstrom": {"Ge": [[0.53, 10.28, 1.49], [0.91, 8.5, 14.15], [8.98, 12.78, 1.93], [4.38, 11.88, 8.62], [11.05, 10.07, 3.66], [5.24, 4.29, 8.42], [2.54, 6.69, 0.48], [12.7, 2.83, 0.45], [8.31, 1.13, 14.05], [2.08, 2.68, 1.78], [3.04, 1.25, 9.06], [6.99, 2.69, 7.52], [5.87, 6.47, 0.45], [6.98, 5.88, 11.41], [6.87, 12.32, 13.61], [9.06, 11.0, 7.05], [14.2, 13.52, 1.86], [13.28, 7.38, 13.18], [10.74, 0.54, 10.74], [6.2, 12.85, 5.97], [3.19, 6.69, 6.81], [1.95, 6.98, 3.81], [7.91, 6.22, 7.42], [1.9, 0.23, 1.08], [9.78, 0.48, 7.21], [11.1, 3.99, 6.52]], "In": [[4.79, 9.71, 5.18], [9.96, 5.18, 13.84], [3.44, 5.72, 11.63], [10.74, 7.28, 10.35], [5.57, 0.51, 2.17], [13.44, 1.51, 7.52], [12.16, 1.15, 4.52], [7.8, 10.06, 10.12], [10.42, 9.86, 14.01], [4.14, 3.35, 4.6], [14.05, 1.01, 11.47], [2.76, 13.8, 4.53], [7.64, 13.54, 9.95], [0.93, 12.57, 8.9], [0.25, 8.77, 10.14], [11.48, 7.47, 6.38], [0.5, 12.06, 12.72]], "Sb": [[6.95, 11.43, 3.13], [10.65, 5.69, 4.35], [13.48, 4.84, 12.26], [13.14, 8.62, 2.77], [8.48, 9.07, 3.68], [5.72, 10.4, 0.76], [9.43, 12.94, 13.67], [0.19, 9.76, 4.97], [7.79, 6.03, 4.78], [7.9, 8.52, 0.85], [0.04, 4.65, 9.49]], "Se": [[12.34, 0.7, 1.97], [10.49, 3.39, 1.23], [5.88, 0.13, 13.77], [5.22, 0.57, 4.92], [0.15, 12.8, 4.11], [3.01, 13.39, 10.25], [1.89, 14.24, 13.12], [12.3, 2.42, 9.6], [8.44, 1.35, 11.06], [8.71, 8.35, 11.81], [11.91, 10.07, 6.01], [11.96, 1.09, 13.01], [4.59, 2.95, 1.85], [1.91, 6.66, 9.71], [9.41, 7.98, 8.09], [3.18, 11.84, 6.29], [5.21, 7.47, 12.52], [6.8, 3.55, 5.14], [13.15, 11.92, 0.3], [9.65, 11.9, 9.43], [8.24, 0.66, 2.37], [8.65, 4.23, 8.42], [6.69, 10.22, 7.72], [10.81, 4.87, 11.38], [9.84, 2.13, 5.3], [1.86, 4.79, 13.4], [4.09, 6.08, 4.35], [12.84, 6.89, 8.64], [1.87, 1.97, 4.2], [12.06, 13.86, 6.59], [0.63, 7.02, 5.79], [13.42, 12.91, 10.66], [11.02, 12.4, 3.16], [1.32, 0.31, 7.38], [13.42, 3.25, 5.56], [5.76, 13.97, 8.19], [3.56, 13.07, 2.03], [11.48, 7.13, 0.36], [12.42, 9.04, 11.58], [8.66, 13.16, 5.76], [0.81, 5.89, 2.11], [5.74, 6.69, 8.34], [7.39, 4.73, 13.66], [5.09, 3.88, 10.81], [6.13, 11.76, 11.35], [1.61, 2.55, 10.72], [0.93, 10.14, 8.14], [3.09, 4.19, 7.29], [2.51, 9.2, 3.26], [1.77, 9.83, 12.23]]}}, "density": {"method": "The volume that VASP's r²SCAN+rVV10 gave after the learned potential's quench.", "known_error": "It was about 4% under the measured density in 32 chalcogenide glasses and films.", "g_per_cm3": 5.09}, "thermal_conductivity": {"method": "Calculated by the harmonic theory of Allen and Feldman, in r²SCAN+rVV10 without spin, by our plane-wave PAW DFT code. That relaxed the cell's atoms again at its volume, to 0.003 eV/Å, and found its force constants by perturbation theory, at 300 eV and Γ. They were interpolated to 4×4×4 wavevectors, with the long-ranged forces of the Born charges. A mode's diffusivity sums its couplings to the others by the heat flux, and we gave that sum's delta function a Gaussian's standard deviation of 0.38 meV, which is four spacings of the lower half of the modes. The modes have Bose–Einstein statistics, and the structure is frozen at every temperature. Anharmonicity, the long free paths of sound waves, any electrons' heat and a film's interfaces are left out.", "known_error": "It usually reads low, and it failed its check on changes. For about 35 chalcogenide glasses and films at room temperature, it gave a median of about 0.75 of the measured value, and 0.6 to 1.15 for eight in ten. Most bulk selenides read about 0.7, as did Ge₂Sb₂Te₅, the best-measured film, while one laboratory's films and two Te-rich glasses mostly read high. It followed the changes among bulk Ge–Ga–Se glasses, but among like tellurides it did worse than assuming none. Other temperatures are unchecked, and many such glasses soften or crystallise below 600 K.", "at_300_k_w_per_m_k": 0.174, "along_x_y_and_z_at_300_k_w_per_m_k": [0.187, 0.162, 0.173], "by_temperature_w_per_m_k": {"100 K": 0.155, "150 K": 0.166, "200 K": 0.171, "250 K": 0.173, "300 K": 0.174, "400 K": 0.175, "500 K": 0.176, "600 K": 0.176}}, "dielectric_response": {"method": "Perturbation theory in r²SCAN+rVV10 by our DFT code, on one shifted k-point, with the ions' part from the harmonic modes at Γ. One soft mode can dominate that part in a cell.", "known_error": "These weren't checked against measurements, and defect levels in a quenched cell's gap can inflate them. In 99 chalcogenide cells the electronic constant was a median 6% above that of a method in VASP, and the static one 9%. In this cell, the program warned that the k-points may be too few for this response.", "electronic_dielectric_constant": 11.0, "static_dielectric_constant": 22.3, "mean_born_charges_e": {"Ge": 1.92, "In": 2.94, "Sb": 0.85, "Se": -2.19}}, "run_times": ["r²SCAN+rVV10 relaxation, perturbation theory with a field and Allen–Feldman sums in our DFT code (104 atoms): 1,261 s on 16 vCPUs (AMD EPYC)."]}